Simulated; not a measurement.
{"formula": "La3BO3N2", "space_group": "Pnma", "property": "point defect", "of": {"defect": "C on O's site", "site": ["O", "4c", 0.4032, 0.25, 0.4211]}, "method": {"name": "r²SCAN supercell at one k-point, searched from several starting structures in PBEsol, relaxed in VASP, given its energies by single points in our DFT code, corrected for its size, and set against HSE06's band edges", "program": "VASP 6.6.1 for the supercells' structures, with our DFT code for their energies, our DFT code for the band edges and the permittivity, and pydefect 0.10.1 for the correction", "known_error": "Twenty-four acceptors' levels were 0.26 eV from measured ones on average, and mostly too deep; formation energies were 0.5 eV off for Schottky and Frenkel pairs, nearly all in halides, and a like calculation of neutral oxygen vacancies was 0.8 eV off. All those tests but the oxygen vacancies' had VASP's energies for the supercells, and not our DFT code's. The cells weren't relaxed again in our DFT code, which would usually change the energies only slightly. A capture's relaxation and emission peak are more sensitive to that."}, "notes": ["N₂ and O₂ are taken as no richer than at 1000 K and 1 bar, and all else is at 0 K.", "The remaining notes are on the crystal's structure and ground state.", "The gap in r²SCAN is typically 20 to 30% too narrow, by our tests."], "caution": "Some of these results are doubtful; see the notes after them.", "structure": {"cell": {"a": 12.721, "b": 3.706, "c": 11.029}, "sites": [["La", "4c", 0.1146, 0.25, 0.1101], ["La", "4c", 0.1275, 0.25, 0.7253], ["La", "4c", 0.3844, 0.25, 0.9172], ["B", "4c", 0.2902, 0.25, 0.4181], ["O", "4c", 0.4032, 0.25, 0.4211], ["O", "4c", 0.4464, 0.25, 0.7102], ["O", "4c", 0.4668, 0.25, 0.1102], ["N", "4c", 0.2329, 0.25, 0.5319], ["N", "4c", 0.2384, 0.25, 0.3002]], "relaxed_in": "r²SCAN", "starting_structure": "a calculated one from the Materials Project"}, "values": {"host_band_gap_eV": 2.15, "stable_charges": [2, 1, 0, -1, -2], "transition_levels": [{"charges": "+2/+1", "above_valence_band_eV": 0.64, "below_conduction_band_eV": 1.51}, {"charges": "+1/0", "above_valence_band_eV": 1.34, "below_conduction_band_eV": 0.81}, {"charges": "0/-1", "above_valence_band_eV": null, "below_conduction_band_eV": null}, {"charges": "-1/-2", "above_valence_band_eV": 1.96, "below_conduction_band_eV": 0.19}], "formation_energy_with_fermi_level_at_valence_band_top_eV": {"+2": 0.36, "+1": null, "0": null, "-1": 3.75, "-2": 5.72}, "formation_energy_with_fermi_level_in_mid_gap_eV": 2.07, "growth_for_these_energies": {"favours_the_defect": "most", "chemical_potentials_from_elements_at_0_K_eV": {"C": 0.0, "O": -5.23}, "in_equilibrium_with": ["the phases into which the crystal would decompose, in its place", "elemental C", "solid BN from the Materials Project", "solid La₆BO₆N₃ from the Materials Project", "solid LaB₂C₂ from the Materials Project", "solid LaBN₂ from the Materials Project"]}, "unpaired_electrons": {"+2": 0, "+1": null, "0": null, "-1": 1, "-2": 0}}, "ground_state": {"method": "r²SCAN", "program": "our DFT code", "energy_above_hull_meV_per_atom": 7, "magnetic_order": "none"}, "notes_on_the_results": {"notes": ["Charges from +2 to −2 were calculated, in a supercell of 108 atoms whose images lie 11.0 Å apart. There, at one mean-value k-point, away from Γ, VASP relaxed 17 defect structures with PBEsol, and then, with r²SCAN, the best at each charge that the defect held. A relaxation stops, often at its first step in the second functional, once it is predicted to gain under 4 meV more in the first or 8 meV in the second, and that gain is counted. One that runs out of steps may have up to 50 meV left. The size correction (after Kumagai and Oba) uses a static permittivity of 23 to 28 by axis. Of three sites it is on the one that is lowest at a charge of −2, by 1.24 and 2.26 eV in PBEsol. Its other charges were started only there, and on another site its levels may differ.", "Aligned by the mean electrostatic potential, HSE06's valence-band top lies 0.52 eV below r²SCAN's, and its conduction-band bottom 0.13 eV above r²SCAN's, whose gap is 1.50 eV with the supercell's settings. Unless it is said below, a deep level stays put while those edges move, so its depth changes by that edge's shift.", "The formation energies and levels are from single points in our DFT code with r²SCAN, at the same k-point, on the structures that VASP relaxed: the perfect cell's and the defect's at charges of +2, +1, 0, −1 and −2. The elements' energies are our DFT code's too, as the chemical potentials are. The structures, the spins, the orbitals that decide which states count and the relaxation that follows a capture are VASP's. So are r²SCAN's own gap and band edges above, and the energy by which the perfect crystal traps a carrier, which therefore compares only roughly with the energies here.", "At a charge of −2, it has 1 B at 1.53 Å, where O had 1 B at 1.44 Å. At a charge of −1, with one unpaired electron and 58% of the atoms' spin on one C, it has 1 B at 1.52 Å, where O had 1 B at 1.44 Å. At a charge of 0, it has 1 B at 1.48 Å, where O had 1 B at 1.44 Å, and lies 0.3 Å off the site. At a charge of +1, with one unpaired electron and 74% of the atoms' spin on one C and one N, it has 1 B at 1.50 Å and 1 N at 1.58 Å, where O had 1 B at 1.44 Å, and lies 0.4 Å off the site. At a charge of +2, it has 1 N at 1.38 Å and 1 B at 1.51 Å, where O had 1 B at 1.44 Å, and lies 0.4 Å off the site, and one N atom has moved 0.7 Å towards the defect's site.", "These energies put the crystal 7 meV per atom above its competing phases of other formulas, which is within the functional's error, so it is taken as level with them, which narrows the chemical potentials' range or fixes them.", "Much of the conduction-band bottom lies on La, whose 4f levels r²SCAN misplaces, so the defect's levels are less sure than usual. That near the conduction-band bottom, and at so high a charge, (−1/−2) may not lie in the gap at all, given the error of the correction for the cell's size.", "The charge 0 came out stable by no more than this method's error, so it may not be stable at all. Only the nearest neighbours are listed, so longer bonds may be left out.", "With two or more holes, this defect may have a lower structure than the search found, since the atoms around it can then bond or move in more ways than were tried. So the values that this is likeliest to change aren't given, and the others are for the structures that were found."]}, "run_times": {"this_property": ["Our DFT code, r²SCAN single point (36 atoms, 20 k-points): 28 s on 4 vCPUs (AMD EPYC).", "Our DFT code, HSE06 single point (36 atoms, 32 k-points): 4.6 min on 32 vCPUs (AMD EPYC).", "Our DFT code, r²SCAN single point with band energies (36 atoms, 48 k-points, bands at 4 k-points): 15 s on 16 vCPUs (AMD EPYC).", "Our DFT code, r²SCAN DFPT Γ-point phonons, permittivity and Born charges with their ground state (36 atoms, 60 k-points, further k-points of its own for the field's response): 5.7 min on 16 vCPUs (AMD EPYC).", "pydefect, finite-size charge corrections, 20 runs: 1 to 5 s each on 4 vCPUs, summing to 61 s.", "Our DFT code, r²SCAN single point, 6 runs (108 atoms, 1 k-point): from 2.1 min to 4.7 min (spin-polarised, charged cell) on 4 vCPUs (Intel Xeon), summing to 18 min.", "Its runs, timed or not, include those on the perfect crystal, and any on an element, but not those behind its hull of competing phases."]}}